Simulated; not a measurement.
{"material": "amorphous SiO₂/largely crystalline HfO₂ with an oxide layer of 75% Ga and 25% W", "family": "dipole layers between amorphous silica and largely crystalline hafnia", "design": {"dopant": "W", "codopant": "Ga", "share": 75}, "added_cations_1e14_per_cm2": {"Ga": 5.44, "W": 1.81}, "method": "Learned potentials made this structure. NEP89 quenched the two films, and PET-MAD relaxed them, and then, with every mass set to 25 u, melted the middle of the stack at 5000 K, held it at 3200 K for 4.5 ps, cooled it to 1400 K in 9 ps and then to 100 K, and relaxed it. r²SCAN at 500 eV (PAW, Γ point, dipole correction) then relaxed it for up to 12 steps, towards 0.12 eV/Å. Atoms tagged 0 stayed where the potentials put them, and those tagged 2 moved as one body. The undoped stacks' and crystalline oxides' values were calculated beforehand in the DFT code, with the same PAW files. A threshold shift is the vacuum step of a blank, which is the same stack with a layer of HfO₂, less this stack's.", "check_against_measurements": "This method missed its check: for six elements, differences between mean shifts were 0.32 V off, where 0.25 was allowed and predicting no change gives 0.44. That supports a large change's direction, and not its size. The other quantities are unchecked. No measured shift was compared for Ga. No measured shift was compared for W.", "limits": "There is no silicon channel, gate metal or fixed charge, and the layer was put at the interface by hand. The potentials have no explicit long-range electrostatics. PET-MAD's energies favour large dipoles more than r²SCAN's do, so it probably exaggerates differences between layers. The slab's free faces can set its gap. The melt's height is fixed by an assumed volume for each oxide, which the added thickness mostly repeats.", "note": "This is one small glass. Its step scatters from glass to glass by 0.6 to 1.2 V, depending on the layer, so only the mean of many is a prediction. A state's shares are as the DFT code divides it among the atoms, and another division would give other shares.", "zero_of_the_shifts": "The blank only adds HfO₂ to HfO₂, which should shift nothing, yet its vacuum step lies 0.26 ± 0.05 V from that of the stack with no layer, for an unknown cause. So the zero of these shifts is unsure by about that much, and those from the blank were mostly more negative than the measured ones.", "threshold_shift_of_all_cells_V": {"mean": 0.185, "standard_error": 0.071, "cells": 127, "mean_from_the_stack_with_no_layer": 0.453}, "r2SCAN": {"vacuum_step_hafnia_less_silica_eV": -1.086, "slab_gap_eV": 3.54, "highest_filled_state_shares": {"O": 0.95, "Si": 0.02, "Hf": 0.01, "Ga": 0.01, "W": 0.0}, "lowest_empty_state_shares": {"O": 0.38, "Si": 0.0, "Hf": 0.04, "Ga": 0.06, "W": 0.51}, "threshold_shift_V": 0.121, "largest_force_left_eV_per_angstrom": 0.105, "dopants": {"Ga": {"effective_coordination_number": 4.33, "oxygen_bond_angstrom": 1.884, "share_of_its_oxygens_on_Si": 0.38, "share_of_its_oxygens_on_Hf": 0.46}, "W": {"effective_coordination_number": 4.68, "oxygen_bond_angstrom": 1.86, "share_of_its_oxygens_on_Si": 0.4, "share_of_its_oxygens_on_Hf": 0.2}}, "Si_O_Si_bridges": 42, "oxygens_on_one_Si": 12, "O_O_bonds": 0}, "HSE06_on_that_structure": {"vacuum_step_hafnia_less_silica_eV": -1.147, "slab_gap_eV": 4.683}, "structure_from_the_learned_potentials": {"cell_angstrom": [10.5, 10.5, 29.0], "elements": "O Si Si Si O O O Si O O O O O O O Si O O Si Si O O Si O O Si O O Si O Si O Si O Si O O O Si O O O O O Si Si O O O Si O O O O Si O O Si O O O O O Si O Si O Si Si Si O O O O Hf O O O Hf Hf O Hf O Hf Hf O O Hf O O O O Hf O O O O Hf Hf O O O Hf O O Hf O O O O Hf O Hf Hf O O Hf Hf Hf O O O O O O O O O Hf O O Hf Hf Hf Hf O O O O Hf O O O O Ga Ga O O W O Ga O O O Ga O O O O Ga O O W O O Ga O", "tags": "00010101100101010011101101110001011110000001000010010101011110101100010112121211111222221212111212222222112122211212121121221211112122121122211111111111111111111111111", "positions_angstrom": [[7.743, 0.365, 5.563], [9.655, 6.299, 8.182], [7.18, 1.645, 6.438], [8.622, 6.237, 11.095], [1.966, 5.513, 5.765], [2.403, 3.339, 9.661], [10.245, 7.582, 7.397], [2.06, 9.646, 10.303], [2.082, 0.729, 10.76], [6.762, 8.245, 5.368], [7.498, 1.3, 8.016], [0.731, 8.861, 10.805], [8.402, 5.485, 7.531], [4.673, 7.16, 12.201], [0.429, 5.288, 8.103], [0.12, 8.094, 12.107], [3.124, 0.401, 6.789], [3.268, 7.054, 7.527], [0.128, 9.277, 14.931], [5.41, 4.405, 13.568], [6.994, 6.223, 11.094], [9.973, 4.476, 5.811], [5.394, 6.039, 11.202], [3.535, 8.97, 13.537], [5.882, 6.712, 7.356], [0.871, 5.692, 13.632], [9.098, 7.51, 11.989], [7.287, 10.298, 10.145], [1.796, 0.036, 7.659], [5.55, 1.588, 6.239], [4.544, 6.226, 8.114], [9.924, 8.053, 15.636], [3.195, 3.532, 8.206], [9.174, 6.676, 9.641], [10.226, 3.588, 12.076], [0.937, 0.53, 20.066], [1.01, 4.258, 12.851], [1.057, 1.199, 8.554], [6.973, 10.341, 8.565], [4.412, 6.795, 5.229], [4.245, 4.676, 7.732], [9.366, 8.758, 5.377], [4.045, 2.17, 8.314], [4.644, 3.132, 14.227], [7.913, 9.271, 5.958], [8.308, 4.665, 6.134], [7.144, 5.593, 5.33], [2.264, 9.379, 8.705], [5.016, 4.674, 11.991], [2.872, 6.86, 5.95], [5.365, 10.351, 8.207], [4.736, 6.26, 9.733], [7.734, 9.245, 7.606], [3.42, 9.032, 10.9], [6.051, 6.814, 5.744], [0.217, 2.605, 10.86], [7.751, 3.126, 6.108], [7.094, 10.385, 11.755], [5.776, 9.481, 12.034], [7.016, 9.894, 15.126], [0.41, 9.067, 13.348], [1.903, 3.441, 7.194], [9.272, 4.804, 11.484], [0.908, 4.65, 6.671], [9.366, 2.805, 13.21], [4.372, 8.763, 12.128], [0.64, 10.018, 6.688], [0.274, 8.526, 6.197], [4.538, 0.976, 7.357], [1.444, 2.024, 9.952], [1.712, 7.989, 5.559], [8.424, 9.976, 12.6], [6.179, 7.591, 19.979], [2.274, 5.772, 21.95], [10.117, 2.325, 19.575], [10.247, 2.276, 21.743], [8.696, 9.331, 18.13], [2.275, 9.272, 21.953], [4.846, 2.309, 19.586], [4.936, 5.728, 19.627], [3.654, 4.015, 19.367], [10.178, 5.814, 19.555], [2.728, 3.968, 16.484], [3.74, 9.271, 23.35], [6.405, 0.528, 22.248], [7.52, 2.279, 21.951], [4.992, 5.777, 21.766], [6.405, 7.526, 22.248], [0.953, 7.521, 20.081], [5.035, 0.525, 23.723], [0.96, 6.739, 12.372], [7.85, 4.028, 23.767], [10.083, 9.248, 19.664], [4.067, 6.32, 17.815], [8.326, 4.496, 16.219], [7.517, 9.278, 21.953], [2.615, 1.753, 15.02], [3.74, 2.27, 23.35], [8.997, 2.276, 23.331], [10.289, 7.526, 23.698], [7.849, 0.529, 23.766], [10.246, 5.775, 21.743], [3.739, 5.771, 23.348], [4.992, 9.276, 21.767], [7.236, 7.107, 16.298], [5.511, 5.991, 16.415], [2.592, 7.52, 23.766], [6.179, 0.417, 20.098], [2.592, 4.021, 23.766], [5.036, 7.522, 23.723], [1.16, 0.521, 22.231], [1.345, 5.746, 18.238], [2.342, 7.56, 18.497], [1.16, 4.021, 22.228], [1.203, 2.307, 18.225], [2.592, 0.521, 23.771], [2.234, 0.456, 18.459], [8.997, 5.775, 23.33], [7.526, 3.746, 17.907], [0.858, 4.03, 20.098], [10.29, 4.023, 23.699], [9.265, 6.423, 17.81], [10.288, 0.526, 23.699], [5.036, 4.025, 23.724], [8.919, 7.507, 19.979], [4.993, 2.278, 21.767], [3.643, 0.587, 19.882], [3.507, 9.277, 18.073], [4.816, 9.263, 19.643], [3.64, 7.505, 19.998], [2.275, 2.27, 21.952], [7.638, 7.582, 18.382], [1.16, 7.522, 22.228], [8.996, 9.276, 23.331], [7.591, 0.503, 18.576], [7.519, 5.776, 21.951], [5.412, 3.915, 16.568], [6.068, 3.966, 20.116], [7.85, 7.526, 23.765], [6.405, 4.027, 22.249], [10.245, 9.276, 21.743], [4.62, 7.827, 15.725], [1.05, 9.242, 18.254], [4.82, 5.682, 14.46], [8.445, 3.785, 14.487], [3.598, 7.139, 14.308], [4.567, 0.323, 15.612], [8.947, 0.553, 20.015], [3.856, 2.732, 15.958], [9.646, 0.126, 14.909], [9.078, 6.426, 15.934], [8.807, 2.042, 17.958], [6.322, 2.113, 18.213], [6.171, 9.343, 17.934], [2.047, 4.016, 18.417], [7.705, 2.083, 15.111], [6.987, 4.528, 13.71], [2.077, 6.218, 14.588], [3.776, 1.846, 17.644], [5.492, 9.383, 16.176], [9.938, 5.528, 14.471], [1.571, 9.678, 15.586], [7.98, 0.561, 14.217], [6.552, 5.658, 18.281], [8.92, 4.129, 19.366], [3.005, 10.416, 14.793], [6.836, 1.198, 12.719]]}, "structure_after_r2SCAN": {"cell_angstrom": [10.5, 10.5, 29.0], "elements": "O Si Si Si O O O Si O O O O O O O Si O O Si Si O O Si O O Si O O Si O Si O Si O Si O O O Si O O O O O Si Si O O O Si O O O O Si O O Si O O O O O Si O Si O Si Si Si O O O O Hf O O O Hf Hf O Hf O Hf Hf O O Hf O O O O Hf O O O O Hf Hf O O O Hf O O Hf O O O O Hf O Hf Hf O O Hf Hf Hf O O O O O O O O O Hf O O Hf Hf Hf Hf O O O O Hf O O O O Ga Ga O O W O Ga O O O Ga O O O O Ga O O W O O Ga O", "tags": "00010101100101010011101101110001011110000001000010010101011110101100010112121211111222221212111212222222112122211212121121221211112122121122211111111111111111111111111", "positions_angstrom": [[7.743, 0.365, 5.563], [9.655, 6.299, 8.182], [7.18, 1.645, 6.438], [8.734, 6.185, 11.116], [1.966, 5.513, 5.765], [2.429, 3.34, 9.661], [10.245, 7.582, 7.397], [2.137, 9.636, 10.302], [2.184, 0.722, 10.726], [6.762, 8.245, 5.368], [7.498, 1.3, 8.016], [0.814, 8.862, 10.816], [8.402, 5.485, 7.531], [4.703, 7.023, 12.178], [0.429, 5.288, 8.103], [0.32, 8.0, 12.103], [3.124, 0.401, 6.789], [3.268, 7.054, 7.527], [0.403, 9.137, 14.949], [5.654, 4.142, 13.372], [7.099, 6.24, 11.134], [9.973, 4.476, 5.811], [5.513, 5.955, 11.154], [3.689, 8.875, 13.474], [5.882, 6.712, 7.356], [1.17, 5.577, 13.454], [9.312, 7.375, 12.053], [7.358, 10.274, 10.116], [1.796, 0.036, 7.659], [5.55, 1.588, 6.239], [4.544, 6.226, 8.114], [10.388, 7.834, 15.667], [3.195, 3.532, 8.206], [9.208, 6.677, 9.649], [10.347, 3.53, 11.999], [1.442, 0.233, 19.832], [1.22, 4.171, 12.62], [1.057, 1.199, 8.554], [6.973, 10.341, 8.565], [4.412, 6.795, 5.229], [4.245, 4.676, 7.732], [9.366, 8.758, 5.377], [4.045, 2.17, 8.314], [4.942, 2.83, 13.968], [7.913, 9.271, 5.958], [8.308, 4.665, 6.134], [7.144, 5.593, 5.33], [2.264, 9.379, 8.705], [5.212, 4.518, 11.824], [2.872, 6.86, 5.95], [5.365, 10.351, 8.207], [4.823, 6.26, 9.717], [7.734, 9.245, 7.606], [3.514, 8.996, 10.85], [6.051, 6.814, 5.744], [0.227, 2.535, 10.767], [7.751, 3.126, 6.108], [7.197, 10.232, 11.721], [5.923, 9.25, 11.923], [7.121, 9.597, 15.058], [0.654, 8.945, 13.358], [1.903, 3.441, 7.194], [9.359, 4.729, 11.431], [0.908, 4.65, 6.671], [9.596, 2.672, 13.142], [4.467, 8.658, 12.058], [0.64, 10.018, 6.688], [0.274, 8.526, 6.197], [4.538, 0.976, 7.357], [1.497, 2.0, 9.933], [1.712, 7.989, 5.559], [8.542, 9.78, 12.532], [6.68, 7.298, 19.772], [2.801, 5.472, 21.722], [10.619, 2.014, 19.367], [10.774, 1.976, 21.515], [9.165, 9.04, 17.947], [2.802, 8.972, 21.725], [5.318, 2.008, 19.357], [5.419, 5.441, 19.403], [4.148, 3.744, 19.182], [10.675, 5.525, 19.345], [3.119, 3.684, 16.338], [4.268, 8.971, 23.122], [6.932, 0.228, 22.02], [8.047, 1.979, 21.723], [5.52, 5.477, 21.538], [6.932, 7.226, 22.02], [1.457, 7.213, 19.866], [5.563, 0.225, 23.495], [1.244, 6.682, 12.237], [8.378, 3.728, 23.539], [10.578, 8.949, 19.45], [4.547, 6.039, 17.599], [8.628, 4.223, 16.065], [8.045, 8.978, 21.725], [2.884, 1.65, 14.787], [4.268, 1.97, 23.122], [9.524, 1.976, 23.103], [10.817, 7.226, 23.47], [8.376, 0.229, 23.538], [10.773, 5.475, 21.515], [4.266, 5.471, 23.12], [5.519, 8.976, 21.539], [7.686, 6.841, 16.108], [5.961, 5.718, 16.162], [3.12, 7.22, 23.538], [6.683, 0.138, 19.884], [3.12, 3.721, 23.538], [5.563, 7.222, 23.495], [1.688, 0.221, 22.003], [1.833, 5.464, 18.033], [2.834, 7.248, 18.266], [1.688, 3.721, 22.0], [1.675, 1.998, 18.01], [3.119, 0.221, 23.543], [2.702, 0.17, 18.192], [9.524, 5.475, 23.102], [8.008, 3.486, 17.831], [1.387, 3.729, 19.871], [10.818, 3.723, 23.471], [9.692, 6.053, 17.629], [10.815, 0.226, 23.471], [5.563, 3.725, 23.496], [9.418, 7.215, 19.763], [5.52, 1.978, 21.539], [4.127, 0.246, 19.628], [4.047, 8.983, 17.73], [5.305, 8.984, 19.44], [4.131, 7.25, 19.766], [2.802, 1.97, 21.724], [8.104, 7.297, 18.182], [1.687, 7.222, 22.0], [9.523, 8.976, 23.103], [8.085, 0.225, 18.361], [8.046, 5.476, 21.723], [5.742, 3.639, 16.284], [6.598, 3.668, 19.863], [8.378, 7.226, 23.537], [6.932, 3.727, 22.021], [10.773, 8.976, 21.515], [5.019, 7.551, 15.492], [1.572, 8.922, 18.071], [5.094, 5.394, 14.296], [8.554, 3.445, 14.406], [3.943, 6.892, 14.122], [4.763, 0.168, 15.476], [9.446, 0.256, 19.802], [4.249, 2.46, 15.76], [9.761, -0.154, 14.927], [9.492, 6.204, 15.761], [9.29, 1.779, 17.784], [6.796, 1.845, 17.996], [6.62, 9.079, 17.761], [2.535, 3.722, 18.215], [7.856, 1.787, 15.061], [7.229, 4.291, 13.526], [2.404, 6.021, 14.404], [4.227, 1.603, 17.493], [5.533, 9.178, 16.2], [10.268, 5.442, 14.285], [1.799, 9.722, 15.567], [8.108, 0.246, 14.19], [6.988, 5.376, 18.057], [9.432, 3.827, 19.244], [3.19, 10.341, 14.586], [6.94, 0.987, 12.728]]}, "run_times": ["melt and quench of 2 cells with the learned potential PET-MAD, 64 runs (167 atoms): 2,090 to 6,713 s each on 4 vCPUs (AMD EPYC, Intel Xeon).", "r²SCAN relaxation, 127 runs (167 atoms): 114 to 1,337 s each on 16 vCPUs (AMD EPYC, Intel Xeon).", "HSE06 single point, 4 runs (167 atoms): 432 to 1,443 s each on 16 vCPUs (AMD EPYC, Intel Xeon)."]}